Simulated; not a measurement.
{"formula": "LiYF4", "space_group": "I4_1/a", "property": "relaxed structure and ground state", "method": {"name": "BLYP", "program": "dft", "in_general": "The crystal is relaxed with density functional theory in a plane-wave PAW code, using BLYP, a GGA functional, with spin. DFT starts from a learned potential's guess (PET-MAD or PET-OMat) where that lies near the starting structure, and from the starting structure too where the guess goes far. A few collinear magnetic orders are tried wherever a moment survives, and the relaxation keeps the starting symmetry unless such an order lowers it. All this is at 0 K, for perfectly ordered crystals, without zero-point energy, spin–orbit coupling, a Hubbard U or long-range dispersion forces."}, "structure": {"origin_choice": 2, "cell": {"a": 5.26, "c": 10.912}, "sites": [["Li", "4a", 0, 0.25, 0.125], ["Y", "4b", 0, 0.25, 0.625], ["F", "16f", 0.1647, 0.0324, 0.7951]], "relaxed_in": "BLYP", "starting_structure": "a measured one from the Crystallography Open Database", "before_relaxation": {"space_group": "I4_1/a", "origin_choice": 2, "cell": {"a": 5.164, "c": 10.741}, "sites": [["Li", "4a", 0, 0.25, 0.125], ["Y", "4b", 0, 0.25, 0.625], ["F", "16f", 0.1645, 0.0317, 0.7937]]}}, "values": {"volume_Å3_per_atom": 12.58, "density_g_per_cm3": 3.78, "formation_energy_eV_per_atom": -3.916, "band_gap_eV": 7.91, "least_direct_gap_eV": 7.97, "magnetic_order": "none"}, "measured": ["Measured at an unlisted temperature: a = 5.164 Å and c = 10.741 Å (Garcia and Ryan, Acta Crystallographica C, 1993; COD 2001129). The relaxed volume is 5.4% larger. In the measured cell, the relaxed fractional coordinates put every atom within 0.02 Å of its measured place."], "notes_on_the_results": {"notes": ["Relaxed LiYF₄: space group I4_1/a, 12 atoms in the primitive cell, 12.58 Å³ per atom, 3.78 g/cm³", "Neighbours: Li has 4 F at 1.93 Å [LiF₄ tetrahedron, angles 102 to 126°]. Y has 8 F (4 at 2.28 and 4 at 2.35 Å) [YF₈ triangular dodecahedron]. F has 1 Li at 1.93 Å and 2 Y at 2.28 and 2.35 Å. The shortest Li–Y distance is 3.72 Å, Li–Li 3.79 Å and Y–Y 3.79 Å.", "Formation energy: −3.916 eV per atom, from bcc Li (space group Im-3m), hcp Y (space group P6_3/mmc) and F₂ molecules.", "Magnetism: no moments survive from a start with parallel spins.", "Band gap (BLYP): 7.91 eV, indirect, from the zone-boundary point k = (0, 0, 1) to Γ. The least direct gap is 7.97 eV, at Γ. Here k is in the reciprocal axes of the conventional cell."]}, "run_times": {"this_calculation": ["BLYP single point, 2 runs (12 atoms): 4 s (75 k-points, spin-polarised) and 4 s (245 k-points) on 4 vCPUs (AMD EPYC).", "BLYP relaxation (12 atoms, 75 k-points, 7 steps): 17 s on 4 vCPUs (AMD EPYC).", "BLYP single point with band energies, 2 runs (12 atoms, 75 k-points): 3 s (bands at 6 k-points) and 5 s (bands at 81 k-points) on 4 vCPUs (AMD EPYC).", "Together these used 2.2 vCPU-minutes."]}}